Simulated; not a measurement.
{"series": "Competing phases: rutile TiO₂ with n times 2 Sc for Ti and 1 W for Ti, in the lowest arrangement found, stress-free", "what_changes": "the share", "about": "These values are gathered from the members' own records, and the series may have further members that aren't given here. A pair of members is compared in the methods that have both. The methods disagree on it if two put it in opposite orders, each by more than any stated margin, and it's otherwise too close to tell if one is within that margin. Signs are counted likewise. A percentage is null where the mean size is within the margin. Agreement between methods doesn't show that they're right.", "quantities": [{"quantity": "the anatase phase's energy over the rutile one's, in meV per formula unit", "methods_and_checks": [{"for": ["n = 0"], "about": "DFT in VASP at 0 K, in small ordered cells, from structures that the learned potential PET-MAD proposed. Each functional has its own relaxations, but for HSE06, which is on the r²SCAN+rVV10 structures. Of the checks against measurements that bear on such cells, r²SCAN+rVV10 passed none and missed 1, as the members' records say. Every method here puts undoped anatase, brookite and α-PbO₂-type TiO₂ below rutile, though all three are measured to lie above it."}, {"for": ["n = 1 in 16 formula units, Ti₁₃Sc₂WO₃₂", "n = 1 in 8 formula units, Ti₅Sc₂WO₁₆"], "about": "DFT in VASP at 0 K, in small ordered cells, from structures that the learned potential PET-MAD proposed. Each functional has its own relaxations, but for HSE06, which is on the r²SCAN+rVV10 structures. Of the checks against measurements that bear on such cells, r²SCAN+rVV10 passed none and missed 1, as the members' records say. A doped cell is one arrangement in one shape of cell, either of which can decide the sign of a change. Every method here puts undoped anatase, brookite and α-PbO₂-type TiO₂ below rutile, though all three are measured to lie above it."}], "members": [{"member": "n = 0", "r²SCAN+rVV10": -4.3, "PBEsol": -62.8, "LDA": -34.6, "HSE06": -91.3}, {"member": "n = 1 in 16 formula units, Ti₁₃Sc₂WO₃₂", "r²SCAN+rVV10": 7.4, "PBEsol": -51.0, "LDA": -22.6, "HSE06": -83.0}, {"member": "n = 1 in 8 formula units, Ti₅Sc₂WO₁₆", "note": "As the cell repeats, its added Sc and W atoms form an endless network of sites under 4.7 Å apart.", "r²SCAN+rVV10": 10.0, "PBEsol": -47.2, "LDA": -19.9, "HSE06": -78.2}], "agreement": {"margin": 1.5, "all methods": {"on_each_member's_sign": {"agree": 1, "disagree": 2}, "on_each_pair's_order": {"agree": 3, "disagree": 0}}, "PBEsol against r²SCAN+rVV10": {"on_each_member's_sign": {"agree": 1, "disagree": 2}, "on_each_pair's_order": {"agree": 3, "disagree": 0}, "mean_difference": -58.0, "mean_absolute_difference_as_percent_of_the_mean_size": 802.3, "mean_absolute_difference_in_changes_between_members_as_percent_of_their_mean_size": 9.1}, "LDA against r²SCAN+rVV10": {"on_each_member's_sign": {"agree": 1, "disagree": 2}, "on_each_pair's_order": {"agree": 3, "disagree": 0}, "mean_difference": -30.1, "mean_absolute_difference_as_percent_of_the_mean_size": 415.7, "mean_absolute_difference_in_changes_between_members_as_percent_of_their_mean_size": 2.8}, "HSE06 against r²SCAN+rVV10": {"on_each_member's_sign": {"agree": 1, "disagree": 2}, "on_each_pair's_order": {"agree": 3, "disagree": 0}, "mean_difference": -88.5, "mean_absolute_difference_as_percent_of_the_mean_size": 1224.0, "mean_absolute_difference_in_changes_between_members_as_percent_of_their_mean_size": 23.8}}}, {"quantity": "the α-PbO₂-type phase's energy over the rutile one's, in meV per formula unit", "methods_and_checks": [{"for": ["n = 0"], "about": "DFT in VASP at 0 K, in small ordered cells, from structures that the learned potential PET-MAD proposed. Each functional has its own relaxations, but for HSE06, which is on the r²SCAN+rVV10 structures. Of the checks against measurements that bear on such cells, r²SCAN+rVV10 passed none and missed 1, as the members' records say. Every method here puts undoped anatase, brookite and α-PbO₂-type TiO₂ below rutile, though all three are measured to lie above it."}, {"for": ["n = 1 in 16 formula units, Ti₁₃Sc₂WO₃₂", "n = 1 in 8 formula units, Ti₅Sc₂WO₁₆"], "about": "DFT in VASP at 0 K, in small ordered cells, from structures that the learned potential PET-MAD proposed. Each functional has its own relaxations, but for HSE06, which is on the r²SCAN+rVV10 structures. Of the checks against measurements that bear on such cells, r²SCAN+rVV10 passed none and missed 1, as the members' records say. A doped cell is one arrangement in one shape of cell, either of which can decide the sign of a change. Every method here puts undoped anatase, brookite and α-PbO₂-type TiO₂ below rutile, though all three are measured to lie above it."}], "members": [{"member": "n = 0", "r²SCAN+rVV10": -26.6, "PBEsol": -22.4, "LDA": -28.5, "HSE06": -6.2}, {"member": "n = 1 in 16 formula units, Ti₁₃Sc₂WO₃₂", "r²SCAN+rVV10": -34.8, "PBEsol": -27.5, "LDA": -33.5, "HSE06": -19.5}, {"member": "n = 1 in 8 formula units, Ti₅Sc₂WO₁₆", "note": "As the cell repeats, its added Sc and W atoms form an endless network of sites under 4.7 Å apart.", "r²SCAN+rVV10": -65.1, "PBEsol": -52.0, "LDA": -58.8, "HSE06": -51.5}], "agreement": {"margin": 1.5, "all methods": {"on_each_member's_sign": {"agree": 3, "disagree": 0}, "on_each_pair's_order": {"agree": 3, "disagree": 0}}, "PBEsol against r²SCAN+rVV10": {"on_each_member's_sign": {"agree": 3, "disagree": 0}, "on_each_pair's_order": {"agree": 3, "disagree": 0}, "mean_difference": 8.2, "mean_absolute_difference_as_percent_of_the_mean_size": 19.4, "mean_absolute_difference_in_changes_between_members_as_percent_of_their_mean_size": 23.1}, "LDA against r²SCAN+rVV10": {"on_each_member's_sign": {"agree": 3, "disagree": 0}, "on_each_pair's_order": {"agree": 3, "disagree": 0}, "mean_difference": 1.9, "mean_absolute_difference_as_percent_of_the_mean_size": 7.5, "mean_absolute_difference_in_changes_between_members_as_percent_of_their_mean_size": 21.3}, "HSE06 against r²SCAN+rVV10": {"on_each_member's_sign": {"agree": 3, "disagree": 0}, "on_each_pair's_order": {"agree": 3, "disagree": 0}, "mean_difference": 16.4, "mean_absolute_difference_as_percent_of_the_mean_size": 39.0, "mean_absolute_difference_in_changes_between_members_as_percent_of_their_mean_size": 17.7}}}]}